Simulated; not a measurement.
{"formula": "NaInP2S6", "space_group": "Fdd2", "property": "electric field gradients and quadrupole couplings", "method": {"name": "r²SCAN+rVV10", "program": "dft", "known_error": "In our tests on 74 crystals, 83 quadrupole couplings of various elements lay typically 10% from the measured ones, and within 25% four times in five, though small ones can be far off."}, "notes": ["The gradients are for atoms at rest. Vzz is the tensor's principal value of largest size. A coupling is the size of eQVzz/h, for the isotope's tabulated quadrupole moment Q (Stone, IAEA, INDC(NDS)-0833, 2021). A site's number counts its element's sites in the structure's order.", "Spin–orbit coupling is left out, which can move the gradients at and beside In. In our tests it moved some heavy elements' by next to nothing, and Bi's in Bi₂Se₃ by over half.", "The remaining notes are on the crystal's structure and ground state.", "The gap in r²SCAN+rVV10 is typically 20 to 30% too narrow, by our tests."], "caution": "Some of these results are doubtful; see the notes after them.", "structure": {"cell": {"a": 8.099, "b": 11.256, "c": 21.627}, "sites": [["Na", "8a", 0, 0, 0], ["In", "8a", 0, 0, 0.3293], ["P", "16b", 0.1123, 0.4429, 0.6735], ["S", "16b", 0.0023, 0.2319, 0.3473], ["S", "16b", 0.0098, 0.2392, 0.5014], ["S", "16b", 0.0265, 0.2744, 0.6694]], "relaxed_in": "r²SCAN+rVV10", "starting_structure": "a guess, made by putting other elements into another crystal's structure, and relaxing or resizing it with learned potentials"}, "values": {"sites": {"Na": {"Vzz_1e21_V_per_m2": -0.25, "asymmetry": 0.7, "isotope": "23Na", "quadrupole_coupling_size_MHz": 0.626, "highest_NQR_line_MHz": 0.337}, "In": {"Vzz_1e21_V_per_m2": -1.11, "asymmetry": 0.63, "Vzz_axis": "at 48° to its shortest bond (to S)", "isotope": "115In", "quadrupole_coupling_size_MHz": 20.6, "highest_NQR_line_MHz": 3.33}, "P": {"Vzz_1e21_V_per_m2": 0.62, "asymmetry": 0.95}, "S1": {"Vzz_1e21_V_per_m2": 18.3, "asymmetry": 0.51, "isotope": "33S", "quadrupole_coupling_size_MHz": 30.7, "highest_NQR_line_MHz": 16.0}, "S2": {"Vzz_1e21_V_per_m2": 16.5, "asymmetry": 0.76, "isotope": "33S", "quadrupole_coupling_size_MHz": 27.6, "highest_NQR_line_MHz": 15.1}, "S3": {"Vzz_1e21_V_per_m2": 18.3, "asymmetry": 0.52, "isotope": "33S", "quadrupole_coupling_size_MHz": 30.7, "highest_NQR_line_MHz": 16.0}}}, "ground_state": {"method": "r²SCAN+rVV10", "program": "dft", "energy_above_hull_meV_per_atom": 0, "magnetic_order": "none"}, "notes_on_the_results": {"notes": ["By Löwdin's projections, In's p orbital along the axis of Vzz holds 0.52 electrons, and the two across it 0.52 each on average. These counts move charge from anions to cations, so they compare only between sites with like neighbours, and to about 0.03 electron. In our tests an imbalance of under 0.2 electron followed the gradient poorly.", "Where the asymmetry is near 1, Vzz's sign and axis say little."]}, "run_times": {"this_property": ["r²SCAN+rVV10 single point with electric field gradients (20 atoms, 96 k-points): 16 s on 16 vCPUs (AMD EPYC).", "r²SCAN+rVV10 single point (20 atoms, 96 k-points): 26 s on 16 vCPUs (AMD EPYC).", "Together these used 11 vCPU-minutes."]}}